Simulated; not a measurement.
{"formula": "Ca10VO4(PO4)5F2", "space_group": "Pm", "property": "electric field gradients and quadrupole couplings", "method": {"name": "r²SCAN", "program": "dft", "known_error": "In our tests on 74 crystals, 83 quadrupole couplings of various elements lay typically 10% from the measured ones, and within 25% four times in five, though small ones can be far off."}, "notes": ["The gradients are for atoms at rest. Vzz is the tensor's principal value of largest size. A coupling is the size of eQVzz/h, for the isotope's tabulated quadrupole moment Q (Stone, IAEA, INDC(NDS)-0833, 2021). A site's number counts its element's sites in the structure's order.", "The remaining notes are on the crystal's structure and ground state.", "In our tests on thirteen oxides of pentavalent V, the gap in r²SCAN was from 13% narrower than the measured one to 30% wider, and more often wider."], "caution": "Some of these results are doubtful; see the notes after them.", "structure": {"cell": {"a": 9.405, "b": 6.882, "c": 9.417, "beta": 119.63}, "sites": [["Ca", "1a", 0, 0, 0], ["Ca", "1a", 0.2407, 0, 0.5007], ["Ca", "1a", 0.4841, 0, 0.2568], ["Ca", "1b", 0.242, 0.5, 0.0059], ["Ca", "1b", 0.485, 0.5, 0.4987], ["Ca", "1b", 1.002, 0.5, 0.2528], ["Ca", "2c", 0.5713, 0.2522, 0.9161], ["Ca", "2c", 0.9087, 0.2496, 0.5907], ["V", "1a", 0.8439, 0, 0.2226], ["P", "1a", 0.2688, 0, 0.8864], ["P", "1a", 0.6107, 0, 0.6529], ["P", "1b", 0.2123, 0.5, 0.6206], ["P", "1b", 0.6411, 0.5, 0.2822], ["P", "1b", 0.8684, 0.5, 0.8489], ["O", "1a", 0.0824, 0, 0.7736], ["O", "1a", 0.3596, 0, 0.7871], ["O", "1a", 0.6346, 0, 0.1188], ["O", "1a", 0.7068, 0, 0.8419], ["O", "1a", 0.7267, 0, 0.582], ["O", "1a", 0.929, 0, 0.4301], ["O", "1b", 0.1179, 0.5, 0.7163], ["O", "1b", 0.3977, 0.5, 0.7386], ["O", "1b", 0.5701, 0.5, 0.0957], ["O", "1b", 0.7507, 0.5, 0.9174], ["O", "1b", 0.7723, 0.5, 0.6597], ["O", "1b", 0.8306, 0.5, 0.3735], ["O", "2c", 0.1599, 0.3204, 0.5087], ["O", "2c", 0.3223, 0.1804, 0.9976], ["O", "2c", 0.4986, 0.1801, 0.5962], ["O", "2c", 0.5842, 0.3194, 0.3376], ["O", "2c", 0.9058, 0.1939, 0.1572], ["O", "2c", 0.9807, 0.3203, 0.9037], ["F", "1a", 0.2384, 0, 0.2539], ["F", "1b", 0.2446, 0.5, 0.2509]], "relaxed_in": "r²SCAN", "starting_structure": "a calculated one from the Materials Project"}, "values": {"sites": {"Ca1": {"Vzz_1e21_V_per_m2": -2.28, "asymmetry": 0.63, "isotope": "43Ca", "quadrupole_coupling_size_MHz": 2.25, "highest_NQR_line_MHz": 0.462}, "Ca2": {"Vzz_1e21_V_per_m2": 2.03, "asymmetry": 0.97, "isotope": "43Ca", "quadrupole_coupling_size_MHz": 2.0, "highest_NQR_line_MHz": 0.385}, "Ca3": {"Vzz_1e21_V_per_m2": 2.05, "asymmetry": 0.69, "isotope": "43Ca", "quadrupole_coupling_size_MHz": 2.02, "highest_NQR_line_MHz": 0.411}, "Ca4": {"Vzz_1e21_V_per_m2": -2.35, "asymmetry": 0.98, "isotope": "43Ca", "quadrupole_coupling_size_MHz": 2.31, "highest_NQR_line_MHz": 0.444}, "Ca5": {"Vzz_1e21_V_per_m2": 2.03, "asymmetry": 0.7, "isotope": "43Ca", "quadrupole_coupling_size_MHz": 2.0, "highest_NQR_line_MHz": 0.406}, "Ca6": {"Vzz_1e21_V_per_m2": -2.51, "asymmetry": 0.82, "isotope": "43Ca", "quadrupole_coupling_size_MHz": 2.48, "highest_NQR_line_MHz": 0.493}, "Ca7": {"Vzz_1e21_V_per_m2": -2.67, "asymmetry": 0.15, "isotope": "43Ca", "quadrupole_coupling_size_MHz": 2.63, "highest_NQR_line_MHz": 0.563}, "Ca8": {"Vzz_1e21_V_per_m2": -2.81, "asymmetry": 0.11, "isotope": "43Ca", "quadrupole_coupling_size_MHz": 2.77, "highest_NQR_line_MHz": 0.593}, "V": {"Vzz_1e21_V_per_m2": -2.73, "asymmetry": 0.47, "Vzz_axis": "towards a neighbouring O", "isotope": "51V", "quadrupole_coupling_size_MHz": 3.43, "highest_NQR_line_MHz": 0.718}, "P1": {"Vzz_1e21_V_per_m2": 0.28, "asymmetry": 0.63}, "P2": {"Vzz_1e21_V_per_m2": -0.44, "asymmetry": 0.56}, "P3": {"Vzz_1e21_V_per_m2": -0.28, "asymmetry": 0.84}, "P4": {"Vzz_1e21_V_per_m2": 0.29, "asymmetry": 0.83}, "P5": {"Vzz_1e21_V_per_m2": -0.7, "asymmetry": 0.74}, "O1": {"Vzz_1e21_V_per_m2": 7.96, "asymmetry": 0.13, "isotope": "17O", "quadrupole_coupling_size_MHz": 4.93, "highest_NQR_line_MHz": 1.47}, "O2": {"Vzz_1e21_V_per_m2": 7.79, "asymmetry": 0.02, "isotope": "17O", "quadrupole_coupling_size_MHz": 4.82, "highest_NQR_line_MHz": 1.45}, "O3": {"Vzz_1e21_V_per_m2": 1.41, "asymmetry": 0.01, "isotope": "17O", "quadrupole_coupling_size_MHz": 0.871, "highest_NQR_line_MHz": 0.261}, "O4": {"Vzz_1e21_V_per_m2": 7.66, "asymmetry": 0.1, "isotope": "17O", "quadrupole_coupling_size_MHz": 4.74, "highest_NQR_line_MHz": 1.42}, "O5": {"Vzz_1e21_V_per_m2": 7.87, "asymmetry": 0.14, "isotope": "17O", "quadrupole_coupling_size_MHz": 4.87, "highest_NQR_line_MHz": 1.46}, "O6": {"Vzz_1e21_V_per_m2": -1.26, "asymmetry": 0.55, "isotope": "17O", "quadrupole_coupling_size_MHz": 0.78, "highest_NQR_line_MHz": 0.222}, "O7": {"Vzz_1e21_V_per_m2": 7.63, "asymmetry": 0.04, "isotope": "17O", "quadrupole_coupling_size_MHz": 4.72, "highest_NQR_line_MHz": 1.42}, "O8": {"Vzz_1e21_V_per_m2": 7.88, "asymmetry": 0.12, "isotope": "17O", "quadrupole_coupling_size_MHz": 4.88, "highest_NQR_line_MHz": 1.46}, "O9": {"Vzz_1e21_V_per_m2": 8.06, "asymmetry": 0.11, "isotope": "17O", "quadrupole_coupling_size_MHz": 4.99, "highest_NQR_line_MHz": 1.49}, "O10": {"Vzz_1e21_V_per_m2": 8.0, "asymmetry": 0.06, "isotope": "17O", "quadrupole_coupling_size_MHz": 4.95, "highest_NQR_line_MHz": 1.48}, "O11": {"Vzz_1e21_V_per_m2": 7.54, "asymmetry": 0.06, "isotope": "17O", "quadrupole_coupling_size_MHz": 4.67, "highest_NQR_line_MHz": 1.4}, "O12": {"Vzz_1e21_V_per_m2": 7.71, "asymmetry": 0.05, "isotope": "17O", "quadrupole_coupling_size_MHz": 4.77, "highest_NQR_line_MHz": 1.43}, "O13": {"Vzz_1e21_V_per_m2": 7.71, "asymmetry": 0.15, "isotope": "17O", "quadrupole_coupling_size_MHz": 4.77, "highest_NQR_line_MHz": 1.43}, "O14": {"Vzz_1e21_V_per_m2": 7.73, "asymmetry": 0.23, "isotope": "17O", "quadrupole_coupling_size_MHz": 4.78, "highest_NQR_line_MHz": 1.42}, "O15": {"Vzz_1e21_V_per_m2": 7.67, "asymmetry": 0.16, "isotope": "17O", "quadrupole_coupling_size_MHz": 4.75, "highest_NQR_line_MHz": 1.42}, "O16": {"Vzz_1e21_V_per_m2": 7.84, "asymmetry": 0.17, "isotope": "17O", "quadrupole_coupling_size_MHz": 4.85, "highest_NQR_line_MHz": 1.45}, "O17": {"Vzz_1e21_V_per_m2": -1.36, "asymmetry": 0.4, "isotope": "17O", "quadrupole_coupling_size_MHz": 0.839, "highest_NQR_line_MHz": 0.244}, "O18": {"Vzz_1e21_V_per_m2": 7.69, "asymmetry": 0.2, "isotope": "17O", "quadrupole_coupling_size_MHz": 4.76, "highest_NQR_line_MHz": 1.42}, "F1": {"Vzz_1e21_V_per_m2": -2.02, "asymmetry": 0.19}, "F2": {"Vzz_1e21_V_per_m2": -1.91, "asymmetry": 0.28}}}, "ground_state": {"method": "r²SCAN", "program": "dft", "energy_above_hull_meV_per_atom": 2, "magnetic_order": "none"}, "notes_on_the_results": {"notes": ["By Löwdin's projections, V's d orbitals hold 3.32 electrons, and dxy + dx²−y² − (dxz + dyz)/2 − dz² is −0.01, with z along the axis of Vzz. These counts move charge from anions to cations, so they compare only between sites with like neighbours, and to about 0.03 electron. A positive imbalance makes Vzz more positive, but uneven p orbitals, which aren't counted, often outweigh it.", "Where the asymmetry is near 1, Vzz's sign and axis say little."]}, "run_times": {"this_property": ["r²SCAN single point with electric field gradients (42 atoms, 80 k-points): 30 s on 16 vCPUs (AMD EPYC).", "r²SCAN single point (42 atoms, 80 k-points): 55 s on 16 vCPUs (AMD EPYC).", "Together these used 23 vCPU-minutes."]}}